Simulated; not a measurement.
{"formula": "C34H28Cl4Cu2N2O8", "space_group": "P-1", "property": "band gap and magnetic moments under pressure", "method": {"name": "r²SCAN+rVV10, from cells of slightly less and more volume with the shape and atoms relaxed, at 0 K", "program": "dft", "known_error": "In our tests of r²SCAN on nine mostly stiff crystals without moments, the gap's dE/d ln V was on average 1.0 eV from the measured one and its dE/dP 7 meV per GPa, though a soft crystal's error per GPa can be many times that, and those tests say nothing of a magnet's slopes."}, "notes": ["Its molecules, chains or layers are only weakly bound to one another, so the modulus, and any slope per GPa, is rough.", "The remaining notes are on the crystal's structure and ground state.", "r²SCAN binds monovalent Cu in oxides too weakly against divalent Cu and the metal, by about 0.1 eV for each Cu atom in our test against measurement. So it makes Cu₂O unstable against CuO and Cu, though the real one is stable.", "Without a U, the gap in r²SCAN+rVV10 of a compound with moments on an open d shell can be several times too narrow.", "r²SCAN+rVV10 can choose the wrong magnetic order, or give one to a crystal that really has none."], "values": {"gap_slope_with_pressure_meV_per_GPa": -99.0, "gap_slope_with_log_volume_eV": 1.15, "least_direct_gap_slope_with_log_volume_eV": 1.12, "log_moment_slope_with_log_volume": null, "hydrostatic_bulk_modulus_GPa": 11.6}, "structure": {"cell": {"a": 9.615, "b": 9.602, "c": 10.558, "alpha": 91.33, "beta": 82.88, "gamma": 60.21}, "sites": [["N", "2i", 0.146, 0.4972, 0.4913], ["H", "2i", 0.0449, 0.7792, 0.7231], ["H", "2i", 0.051, 0.6821, 0.3748], ["H", "2i", 0.0605, 0.9733, 0.389], ["H", "2i", 0.0658, 0.6504, 0.113], ["H", "2i", 0.1336, 0.3329, 0.2096], ["H", "2i", 0.1566, 0.0849, 0.9685], ["H", "2i", 0.1549, 0.5866, 0.8775], ["H", "2i", 0.2155, 0.3139, 0.6104], ["H", "2i", 0.2062, 0.7448, 0.2436], ["H", "2i", 0.3703, 0.9786, 0.9056], ["H", "2i", 0.4076, 0.2102, 0.2724], ["H", "2i", 0.4352, 0.7712, 0.1408], ["H", "2i", 0.4652, 0.3104, 0.0924], ["H", "2i", 0.5129, 0.9602, 0.3818], ["Cu", "2i", 0.3726, 0.4951, 0.4906], ["C", "2i", 0.0281, 0.6, 0.4302], ["C", "2i", 0.0785, 0.1621, 0.2969], ["C", "2i", 0.1184, 0.3972, 0.5615], ["C", "2i", 0.1367, 1.0243, 0.3614], ["C", "2i", 0.1782, 0.2257, 0.2607], ["C", "2i", 0.1653, 0.664, 0.0676], ["C", "2i", 0.2154, 0.6269, 0.9363], ["C", "2i", 0.2504, 0.0734, 0.893], ["C", "2i", 0.2436, 0.7171, 0.1409], ["C", "2i", 0.2948, 0.9489, 0.3894], ["C", "2i", 0.3336, 0.1551, 0.2933], ["C", "2i", 0.3483, 0.637, 0.8783], ["C", "2i", 0.365, 0.7899, 0.4435], ["C", "2i", 0.3738, 0.7306, 0.0832], ["C", "2i", 0.3918, 0.0169, 0.3572], ["C", "2i", 0.407, 0.5875, 0.7386], ["C", "2i", 0.4283, 0.6876, 0.9525], ["O", "2i", 0.2797, 0.7227, 0.4544], ["O", "2i", 0.3179, 0.5599, 0.6759], ["O", "2i", 0.4589, 0.4252, 0.3073], ["O", "2i", 0.4928, 0.2698, 0.5301], ["Cl", "2i", 0.209, 0.0243, 0.7441], ["Cl", "2i", 0.2511, 0.2584, 0.8972]], "relaxed_in": "r²SCAN+rVV10", "starting_structure": "a measured one from the Crystallography Open Database"}, "ground_state": {"method": "r²SCAN+rVV10", "program": "dft", "energy_above_hull_meV_per_atom": 253, "band_gap_eV": 1.39, "magnetic_order": "antiferromagnetic"}, "notes_on_the_results": {"notes": ["With 2% less and more volume (steps of 0.02 in ln V), and the shape and atoms relaxed, in the same magnetic order, the pressure changes by +0.25 and −0.21 GPa, which is a bulk modulus of 11.6 GPa. Each 1% of volume changes a by 0.15%, b by 0.45% and c by 0.29%, and the angles too.", "The r²SCAN+rVV10 gap changes by −23 meV when squeezed and by +23 meV when stretched, so dE/d ln V is 1.15 eV and dE/dP is −99.0 meV per GPa.", "The least direct gap changes by −22 meV when squeezed and by +23 meV when stretched, so its dE/d ln V is 1.12 eV and its dE/dP is −96.5 meV per GPa.", "The moments are too weak for a slope, at 0.028 μB per atom. From the squeezed cell to the stretched one, the integral of the spin density's size is 0.028, 0.028 and 0.028 μB per atom.", "The remaining notes are on the crystal's structure and ground state.", "Its volume ends 9% smaller than in the measured structure from which it began. The calculation leaves out thermal and zero-point expansion."]}, "run_times": {"this_property": ["r²SCAN+rVV10 relaxation in a fixed cell, 11 runs (78 atoms, 48 k-points, spin-polarised): from 65 s (1 step) to 7.2 min (8 steps) on 16 vCPUs, summing to 44 min.", "r²SCAN+rVV10 single point with band energies, 3 runs (78 atoms, 48 k-points, bands at 71 k-points, spin-polarised): 2.9 to 3.4 min each on 16 vCPUs, summing to 9.2 min.", "Together these used 14 vCPU-hours."]}}